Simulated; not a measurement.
{"formula": "Ba3Sc2O6", "space_group": "I4/mmm", "property": "electric field gradients and quadrupole couplings", "method": {"name": "r²SCAN", "program": "dft", "known_error": "In our tests on 74 crystals, 83 quadrupole couplings of various elements lay typically 10% from the measured ones, and within 25% four times in five, though small ones can be far off."}, "notes": ["The gradients are for atoms at rest. Vzz is the tensor's principal value of largest size. A coupling is the size of eQVzz/h, for the isotope's tabulated quadrupole moment Q (Stone, IAEA, INDC(NDS)-0833, 2021). A site's number counts its element's sites in the structure's order.", "The remaining notes are on the crystal's structure and ground state.", "The gap in r²SCAN is typically 20 to 30% too narrow, by our tests."], "caution": "Some of these results are doubtful; see the notes after them.", "structure": {"cell": {"a": 4.15, "c": 21.412}, "sites": [["Ba", "2a", 0, 0, 0], ["Ba", "4e", 0, 0, 0.1817], ["Sc", "4e", 0, 0, 0.3971], ["O", "4e", 0, 0, 0.3058], ["O", "8g", 0, 0.5, 0.0856]], "relaxed_in": "r²SCAN", "starting_structure": "a calculated one, made by putting other elements into a structure from the Materials Project or the Crystallography Open Database and relaxing it with the learned potential PET-OMat"}, "values": {"sites": {"Ba1": {"Vzz_1e21_V_per_m2": -15.1, "asymmetry": 0.0, "isotope": "137Ba", "quadrupole_coupling_size_MHz": 86.0, "highest_NQR_line_MHz": 43.0}, "Ba2": {"Vzz_1e21_V_per_m2": -8.58, "asymmetry": 0.0, "isotope": "137Ba", "quadrupole_coupling_size_MHz": 49.0, "highest_NQR_line_MHz": 24.5}, "Sc": {"Vzz_1e21_V_per_m2": 5.32, "asymmetry": 0.0, "Vzz_axis": "along c (towards a neighbouring O)", "isotope": "45Sc", "quadrupole_coupling_size_MHz": 28.3, "highest_NQR_line_MHz": 6.06}, "O1": {"Vzz_1e21_V_per_m2": -1.84, "asymmetry": 0.0, "isotope": "17O", "quadrupole_coupling_size_MHz": 1.14, "highest_NQR_line_MHz": 0.343}, "O2": {"Vzz_1e21_V_per_m2": -2.31, "asymmetry": 0.91, "isotope": "17O", "quadrupole_coupling_size_MHz": 1.43, "highest_NQR_line_MHz": 0.383}}}, "ground_state": {"method": "r²SCAN", "program": "dft", "energy_above_hull_meV_per_atom": 0, "magnetic_order": "none"}, "notes_on_the_results": {"notes": ["Where the asymmetry is near 1, Vzz's sign and axis say little."]}, "run_times": {"this_property": ["r²SCAN single point with electric field gradients (11 atoms, 243 k-points): 17 s on 4 vCPUs (Intel Xeon)."]}}